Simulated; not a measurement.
{"conductor": "Al3Sc (L12)", "space_group": "Pm-3m (221)", "shape": "a free-standing (111) film", "atoms_in_the_bare_cut's_repeat": "Al9Sc3", "cover_on_the_upper_face": "F", "nominal_thickness_nm_at_r²SCAN's_lattice": 0.71, "series": ["The (111) films of Al3Sc (L12), with F on the upper face", "Covers on the 0.71 nm (111) film of Al3Sc (L12)"], "about": "The ballistic conductance counts the channels that are open along the current, with the atoms at rest. It's the most that this perfect periodic structure could pass, with ideal contacts, and isn't a resistivity: a real line conducts far less once it's longer than a mean free path, and roughness can scatter its surface's states most.", "method": "Plane-wave PAW DFT in VASP, in r²SCAN, PBEsol and RPBE, at 450 eV, with the datasets F, Al and Sc_sv, about 13 Å of vacuum and no dipole correction. The structure is r²SCAN's, and in PBEsol and RPBE it's scaled evenly to that method's own bulk volume, without being relaxed again. The self-consistent run, which gives the work function, has a Gaussian smearing of 0.06 eV, and k-points that span 60 Å or more. In its fixed potential we took the bands and their slopes at 1378 k-points in r²SCAN, on a mesh that is 3 times as fine near the Fermi level. Our own script then continued each level linearly across its cell of that mesh, found the chemical potential at 300 K, and averaged the number of open channels over the electrons' energies. The bulk's values are calculated likewise, along the same direction. The nominal thickness is that of a layer that holds the conductor's atoms at the bulk's mean volume for an atom. The adsorption energy is over the bare film and half of a molecule of F2, at 0 K and with no zero-point energy, so a negative one binds. 1 fΩ m² is 10⁻¹⁵ Ω m², and one quantum is 77.5 µS.", "structure_found_by": "It's a flat cut through the crystal. It keeps r²SCAN's bulk lattice along its plane, in the shortest repeat. PBEsol relaxed all its atoms, both as cut and from a shaken start with no symmetry. The shaken one ended no lower, to within 5 meV, so r²SCAN then relaxed the other. Longer repeats and other packings weren't searched, so it needn't be the lowest form, and a real film might reconstruct or break up. One F atom in each repeat was then set on the upper face at 6 places in turn, and the whole film was shaken and relaxed in PBEsol. Those ended up to 0.55 eV apart, and r²SCAN relaxed the lowest, in any symmetry that it nearly had and that cost it no energy. It did the same for the next that was over 0.02 eV higher, and this is the lower of the two. Other coverages, other orders and starts beneath the face weren't tried. The cover has one atom in each repeat of the bare film, or 3.5 per nm². It's perfectly ordered, so it changes the bands but scatters nothing. Its atoms lie 5.8 Å apart, in rows that are 5.0 Å apart and run at 0° to [10-1] and 90° to [1-21]. r²SCAN's relaxation has 0.1 eV of smearing, and k-points that span 40 Å or more. With those it also tried a start with parallel moments and one with mixed signs. No moment of 0.1 μB stayed that lowers the cell by 3 meV, so the final runs start with no spin.", "tests": "Our sums gave free electrons' exact conductance within 1% in one, two and three dimensions, but they can miscount at a node or a small gap, usually upwards, unless the mesh there is very fine. Several metals' bulk conductances are within about 1% of those that a second code, our DFT code, gave by another method, and CoSi's and CuAl2's within 3%. A finer mesh moved most tested bulks' by at most about 1%. In seven films, of Cu, Ru, Mo, NiAl, MoP, CoSi and NbAs, a cutoff of 600 eV, 5 Å more vacuum, denser k-points or a finer mesh for the bands moved r²SCAN's conductance by at most 1.1%, its excess energy by 0.4% and its work function by 0.03 eV (0.7%). ", "lab_check": "The conductance hasn't been checked against measurements. The work functions missed our check, on 24 clean faces of ten elements, in films of 1.5 nm or more, against Derry, Kern and Worth's recommended values (as arXiv:1902.07811 quotes them). On average r²SCAN's were 0.28 eV (5.9%) off, PBEsol's 0.20 eV (4.2%) and RPBE's 0.41 eV (8.7%), mostly too low, where our mark was 5%. Their changes between faces were 38 to 43% off, against a mark of 35%, though about 89% had the right sign.", "doubts": ["Some of these results are doubtful; see the notes after them."], "results": {"r²SCAN": {"ballistic_conductance_along": {"[10-1]": {"in_quanta_of_2e2_over_h_per_nm_of_width": 2.4, "per_area_of_the_cross_section_per_fOhm_m2": 0.263, "the_bulk's_per_fOhm_m2": 0.571, "over_the_bulk's": 0.46, "over_the_bare_film's": 0.958, "quanta_with_the_chemical_potential_shifted_by_eV": {"-0.2": 3.26, "-0.1": 2.17, "+0.1": 3.45, "+0.2": 3.5}, "conductivity_over_the_bulk's_if_all_states_had_one_lifetime": 0.226}, "[1-21]": {"in_quanta_of_2e2_over_h_per_nm_of_width": 2.58, "per_area_of_the_cross_section_per_fOhm_m2": 0.283, "the_bulk's_per_fOhm_m2": 0.562, "over_the_bulk's": 0.503, "over_the_bare_film's": 1.04, "quanta_with_the_chemical_potential_shifted_by_eV": {"-0.2": 3.0, "-0.1": 2.32, "+0.1": 3.46, "+0.2": 3.71}, "conductivity_over_the_bulk's_if_all_states_had_one_lifetime": 0.204}}, "density_of_states_at_the_chemical_potential_per_eV_and_atom_of_the_conductor": 0.377, "the_bulk's_density_of_states": 0.291, "mean_of_the_two_faces'_work_functions_eV": 4.29, "adsorption_energy_eV_per_atom": -4.72}, "PBEsol": {"lengths_scaled_by": 0.9967, "ballistic_conductance_along": {"[10-1]": {"in_quanta_of_2e2_over_h_per_nm_of_width": 2.41, "per_area_of_the_cross_section_per_fOhm_m2": 0.265, "the_bulk's_per_fOhm_m2": 0.576, "over_the_bulk's": 0.459, "over_the_bare_film's": 0.953, "quanta_with_the_chemical_potential_shifted_by_eV": {"-0.2": 3.72, "-0.1": 2.35, "+0.1": 3.65, "+0.2": 3.56}, "conductivity_over_the_bulk's_if_all_states_had_one_lifetime": 0.226}, "[1-21]": {"in_quanta_of_2e2_over_h_per_nm_of_width": 2.61, "per_area_of_the_cross_section_per_fOhm_m2": 0.287, "the_bulk's_per_fOhm_m2": 0.567, "over_the_bulk's": 0.506, "over_the_bare_film's": 1.04, "quanta_with_the_chemical_potential_shifted_by_eV": {"-0.2": 3.22, "-0.1": 2.51, "+0.1": 3.6, "+0.2": 3.82}, "conductivity_over_the_bulk's_if_all_states_had_one_lifetime": 0.206}}, "density_of_states_at_the_chemical_potential_per_eV_and_atom_of_the_conductor": 0.413, "the_bulk's_density_of_states": 0.31, "mean_of_the_two_faces'_work_functions_eV": 4.29, "adsorption_energy_eV_per_atom": -4.47}, "RPBE": {"lengths_scaled_by": 1.0122, "ballistic_conductance_along": {"[10-1]": {"in_quanta_of_2e2_over_h_per_nm_of_width": 2.44, "per_area_of_the_cross_section_per_fOhm_m2": 0.264, "the_bulk's_per_fOhm_m2": 0.562, "over_the_bulk's": 0.47, "over_the_bare_film's": 0.885, "quanta_with_the_chemical_potential_shifted_by_eV": {"-0.2": 3.66, "-0.1": 2.25, "+0.1": 3.48, "+0.2": 3.38}, "conductivity_over_the_bulk's_if_all_states_had_one_lifetime": 0.233}, "[1-21]": {"in_quanta_of_2e2_over_h_per_nm_of_width": 2.63, "per_area_of_the_cross_section_per_fOhm_m2": 0.284, "the_bulk's_per_fOhm_m2": 0.556, "over_the_bulk's": 0.511, "over_the_bare_film's": 0.962, "quanta_with_the_chemical_potential_shifted_by_eV": {"-0.2": 3.22, "-0.1": 2.36, "+0.1": 3.48, "+0.2": 3.7}, "conductivity_over_the_bulk's_if_all_states_had_one_lifetime": 0.21}}, "density_of_states_at_the_chemical_potential_per_eV_and_atom_of_the_conductor": 0.426, "the_bulk's_density_of_states": 0.328, "mean_of_the_two_faces'_work_functions_eV": 4.14, "adsorption_energy_eV_per_atom": -4.25}}, "agreement_on_the_conductance_per_area": {"[10-1]": {"range_across_methods_as_percent_of_their_mean": 1, "it_is": "below the bulk's in every method"}, "[1-21]": {"range_across_methods_as_percent_of_their_mean": 2, "it_is": "below the bulk's in every method"}}, "inside_the_film": {"about": "In r²SCAN. The shares of the conductance along [10-1] weigh each state by its projections on the atoms' spheres, which favour d orbitals.", "layers": 3, "spacings_of_the_top_layers_in_the_bulk_and_here_A": [[2.359, 2.385], [2.359, 2.426]], "the_cover": {"atoms_per_nm2": 3.5, "height_over_the_conductor's_highest_atom_A": 1.28, "bonds_within_1.25_times_its_shortest_A": {"Al": [1.81], "Sc": [2.13]}, "percent_of_the_conductance": 1.2}, "percent_of_the_conductance_by_layer_from_the_top": [["Al3Sc", 28.3], ["Al3Sc", 38.3], ["Al3Sc", 32.3]]}, "structure_in_r²SCAN": {"repeat_A": [[5.7793, 0.0, 0.0], [2.8897, 5.005, 0.0]], "currents'_directions": {"[10-1]": [1.0, 0.0, 0.0], "[1-21]": [0.0, -1.0, 0.0]}, "atoms_A": [["Al", 1.47, 0.716, 7.299], ["Al", 2.981, 3.28, 7.333], ["Al", 4.441, 0.733, 7.318], ["Sc", 5.855, 3.239, 7.481], ["Al", 7.226, 4.027, 9.861], ["Al", 5.827, 1.471, 9.719], ["Al", 4.361, 4.09, 9.761], ["Sc", 2.956, 1.58, 9.794], ["Al", 4.605, 2.357, 12.061], ["Al", 2.818, -0.105, 12.121], ["Al", 1.451, 2.253, 12.284], ["Sc", 0.003, -0.231, 12.21], ["F", 2.198, 3.289, 13.567]]}, "notes_on_the_results": {"doubts": ["In PBEsol the conductance changes by over half within 0.1 eV of the chemical potential, so a small error in the levels would move it much.", "Of the bare film. In r²SCAN, PBEsol and RPBE the conductance changes by over half within 0.1 eV of the chemical potential, so a small error in the levels would move it much."]}, "run_times": ["r²SCAN relaxation of a bulk crystal, in VASP (4 atoms): 21 s on 16 vCPUs (AMD EPYC).", "r²SCAN bands of a bulk crystal, in VASP (4 atoms): 249 s on 32 vCPUs (Intel Xeon).", "PBEsol relaxation of a bulk crystal, in VASP, 2 runs (4 atoms): 11 to 19 s each on 16 vCPUs (AMD EPYC).", "PBEsol bands of a bulk crystal, in VASP (4 atoms): 132 s on 32 vCPUs (AMD EPYC).", "RPBE relaxation of a bulk crystal, in VASP, 2 runs (4 atoms): 11 to 17 s each on 16 vCPUs (AMD EPYC).", "RPBE bands of a bulk crystal, in VASP (4 atoms): 50 s on 32 vCPUs (AMD EPYC).", "PBEsol relaxation of a film, in VASP, 10 runs (12 to 13 atoms): 53 to 2,061 s each on 16 vCPUs (AMD EPYC, Intel Xeon).", "r²SCAN relaxation of a film, in VASP, 3 runs (12 to 13 atoms): 182 to 722 s each on 16 vCPUs (AMD EPYC, Intel Xeon).", "r²SCAN single point of a film, in VASP, 7 runs (12 to 13 atoms): 151 to 1,221 s each on 16 vCPUs (AMD EPYC, Intel Xeon).", "r²SCAN bands of a film, in VASP, 2 runs (12 to 13 atoms): 1,647 to 11,807 s each on 16 vCPUs (AMD EPYC, Intel Xeon).", "r²SCAN single point of a bulk crystal, in VASP (4 atoms): 198 s on 16 vCPUs (AMD EPYC).", "PBEsol bands of a film, in VASP, 2 runs (12 to 13 atoms): 2,171 to 5,669 s each on 16 vCPUs (AMD EPYC).", "PBEsol single point of a bulk crystal, in VASP (4 atoms): 56 s on 16 vCPUs (AMD EPYC).", "RPBE bands of a film, in VASP, 2 runs (12 to 13 atoms): 1,480 to 5,088 s each on 16 vCPUs (AMD EPYC, Intel Xeon).", "RPBE single point of a bulk crystal, in VASP (4 atoms): 57 s on 16 vCPUs (Intel Xeon).", "PBEsol relaxation of a film, in VASP, which ended unfinished (13 atoms): 2,381 s on 16 vCPUs (AMD EPYC).", "r²SCAN relaxation of a molecule, in VASP, 2 runs (2 atoms): 22 to 31 s each on 16 vCPUs (AMD EPYC).", "r²SCAN single point of a molecule, in VASP (2 atoms): 42 s on 16 vCPUs (AMD EPYC).", "PBEsol single point of a film, in VASP (12 atoms): 77 s on 16 vCPUs (AMD EPYC).", "PBEsol relaxation of a molecule, in VASP, 2 runs (2 atoms): 6 to 47 s each on 16 vCPUs (AMD EPYC).", "PBEsol single point of a molecule, in VASP (2 atoms): 12 s on 16 vCPUs (AMD EPYC).", "RPBE single point of a film, in VASP (12 atoms): 140 s on 16 vCPUs (AMD EPYC).", "RPBE relaxation of a molecule, in VASP, 2 runs (2 atoms): 8 to 17 s each on 16 vCPUs (AMD EPYC).", "RPBE single point of a molecule, in VASP (2 atoms): 12 s on 16 vCPUs (AMD EPYC)."]}